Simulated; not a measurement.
{"conductor": "IrAl (CsCl type)", "space_group": "Pm-3m (221)", "shape": "a free-standing wire along [110]", "atoms_in_the_bare_cut's_repeat": "Al42Ir42", "nominal_diameter_nm_at_r²SCAN's_lattice": 1.84, "series": ["The wires of IrAl (CsCl type) along [110]"], "about": "The ballistic conductance counts the channels that are open along the current, with the atoms at rest. It's the most that this perfect periodic structure could pass, with ideal contacts, and isn't a resistivity: a real line conducts far less once it's longer than a mean free path, and roughness can scatter its surface's states most.", "method": "Plane-wave PAW DFT in VASP, in r²SCAN, PBEsol and RPBE, at 450 eV, with the datasets Al and Ir, about 11 Å of vacuum and no dipole correction. The structure is r²SCAN's, and in PBEsol and RPBE it's scaled evenly to that method's own bulk volume, without being relaxed again. The self-consistent run, which gives the work function, has a Gaussian smearing of 0.06 eV, and k-points that span 60 Å or more. In its fixed potential we took the bands and their slopes at 45 k-points in r²SCAN, on a mesh that is 3 times as fine near the Fermi level. Our own script then continued each level linearly across its cell of that mesh, found the chemical potential at 300 K, and averaged the number of open channels over the electrons' energies. The bulk's values are calculated likewise, along the same direction. The nominal diameter and cross-section are those of a cylinder that holds the conductor's atoms at the bulk's mean volume for an atom. The excess energy is at 0 K, over as much of the bulk crystal as its atoms make. 1 fΩ m² is 10⁻¹⁵ Ω m², and one quantum is 77.5 µS.", "structure_found_by": "Of the round cuts of about this diameter through the crystal, we took the one that breaks the fewest bonds for its girth and keeps near the formula, by a count of bonds and not by DFT. It keeps r²SCAN's bulk lattice along its axis, in the shortest repeat. PBEsol relaxed all its atoms, both as cut and from a shaken start with no symmetry. The shaken one ended no lower, to within 20 meV, so r²SCAN then relaxed the other. Longer repeats and other packings weren't searched, so it needn't be the lowest form, and a real wire might reconstruct or break up. r²SCAN's relaxation has 0.1 eV of smearing, and k-points that span 40 Å or more. With those it also tried a start with parallel moments and one with mixed signs. No moment of 0.1 μB stayed that lowers the cell by 3 meV, so the final runs start with no spin.", "tests": "Our sums gave free electrons' exact conductance within 1% in one, two and three dimensions, but they can miscount at a node or a small gap, usually upwards, unless the mesh there is very fine. Several metals' bulk conductances are within about 1% of those that a second code, our DFT code, gave by another method, and CoSi's and CuAl2's within 3%. A finer mesh moved most tested bulks' by at most about 1%. In six wires, of Cu, Ru, Mo, NiAl, CoSi and NbAs, a cutoff of 600 eV, 5 Å more vacuum or denser k-points in the self-consistent run moved r²SCAN's conductance by at most 1.3%, its excess energy by 0.2% and its work function by 0.09 eV (2%). Two other settings matter more. ", "lab_check": "The conductance hasn't been checked against measurements. The work functions missed our check, on 24 clean faces of ten elements, in films of 1.5 nm or more, against Derry, Kern and Worth's recommended values (as arXiv:1902.07811 quotes them). On average r²SCAN's were 0.28 eV (5.9%) off, PBEsol's 0.20 eV (4.2%) and RPBE's 0.41 eV (8.7%), mostly too low, where our mark was 5%. Their changes between faces were 38 to 43% off, against a mark of 35%, though about 89% had the right sign.", "results": {"r²SCAN": {"ballistic_conductance_along": {"[110]": {"in_quanta_of_2e2_over_h": 11.7, "per_area_of_the_cross_section_per_fOhm_m2": 0.34, "the_bulk's_per_fOhm_m2": 0.306, "over_the_bulk's": 1.11, "quanta_with_the_chemical_potential_shifted_by_eV": {"-0.2": 11.7, "-0.1": 11.8, "+0.1": 12.2, "+0.2": 12.6}, "conductivity_over_the_bulk's_if_all_states_had_one_lifetime": 0.561}}, "density_of_states_at_the_chemical_potential_per_eV_and_atom_of_the_conductor": 0.287, "the_bulk's_density_of_states": 0.181, "work_function_eV": 4.44, "excess_energy_eV_per_atom": 0.491, "excess_energy_per_nominal_surface_J_m2": 2.7}, "PBEsol": {"lengths_scaled_by": 0.9989, "ballistic_conductance_along": {"[110]": {"in_quanta_of_2e2_over_h": 11.7, "per_area_of_the_cross_section_per_fOhm_m2": 0.341, "the_bulk's_per_fOhm_m2": 0.321, "over_the_bulk's": 1.06, "quanta_with_the_chemical_potential_shifted_by_eV": {"-0.2": 12.3, "-0.1": 12.1, "+0.1": 12.2, "+0.2": 12.9}, "conductivity_over_the_bulk's_if_all_states_had_one_lifetime": 0.492}}, "density_of_states_at_the_chemical_potential_per_eV_and_atom_of_the_conductor": 0.339, "the_bulk's_density_of_states": 0.194, "work_function_eV": 4.5, "excess_energy_eV_per_atom": 0.501, "excess_energy_per_nominal_surface_J_m2": 2.76}, "RPBE": {"lengths_scaled_by": 1.0122, "ballistic_conductance_along": {"[110]": {"in_quanta_of_2e2_over_h": 11.4, "per_area_of_the_cross_section_per_fOhm_m2": 0.323, "the_bulk's_per_fOhm_m2": 0.321, "over_the_bulk's": 1.01, "quanta_with_the_chemical_potential_shifted_by_eV": {"-0.2": 12.0, "-0.1": 12.3, "+0.1": 12.0, "+0.2": 13.4}, "conductivity_over_the_bulk's_if_all_states_had_one_lifetime": 0.457}}, "density_of_states_at_the_chemical_potential_per_eV_and_atom_of_the_conductor": 0.362, "the_bulk's_density_of_states": 0.21, "work_function_eV": 4.33, "excess_energy_eV_per_atom": 0.417, "excess_energy_per_nominal_surface_J_m2": 2.24}}, "agreement_on_the_conductance_per_area": {"[110]": {"range_across_methods_as_percent_of_their_mean": 5, "it_is": "within 3% of the bulk's in at least one method"}}, "inside_the_wire": {"about": "In r²SCAN. The shares of the conductance along [110] weigh each state by its projections on the atoms' spheres, which favour d orbitals.", "a_bond_joins_atoms_of_the_ideal_cut_within_A": 3.11, "percent_of_the_bulk's_bonds_lost": 15, "mean_change_in_a_bond's_length_percent": -0.7, "widest_distance_across_between_nuclei_A": 17.7, "percent_of_atoms_that_lost_a_bond": 48, "percent_of_the_conductance_on_those": 73}, "structure_in_r²SCAN": {"repeat_A": [[4.2342, 0.0, 0.0]], "currents'_directions": {"[110]": [1.0, 0.0, 0.0]}, "atoms_A": [["Ir", 0.0, 6.265, 11.862], ["Al", 2.117, 6.253, 13.363], ["Ir", 2.117, 8.335, 11.862], ["Al", 0.0, 8.347, 13.363], ["Al", 2.117, 6.237, 10.364], ["Ir", 0.0, 6.255, 14.835], ["Al", 0.0, 8.363, 10.364], ["Ir", 2.117, 8.345, 14.836], ["Ir", 2.117, 4.18, 11.887], ["Al", 0.0, 4.144, 13.369], ["Ir", 0.0, 10.42, 11.887], ["Al", 2.117, 10.456, 13.369], ["Al", 0.0, 4.151, 10.41], ["Ir", 2.117, 4.173, 14.84], ["Ir", 0.0, 6.258, 8.866], ["Al", 2.117, 6.253, 16.346], ["Ir", 2.117, 8.342, 8.866], ["Al", 0.0, 8.347, 16.346], ["Al", 2.117, 10.449, 10.41], ["Ir", 0.0, 10.427, 14.84], ["Ir", 2.117, 4.132, 8.913], ["Al", 0.0, 4.11, 16.368], ["Ir", 0.0, 10.468, 8.913], ["Al", 2.117, 10.49, 16.368], ["Ir", 0.0, 2.095, 11.91], ["Al", 2.117, 2.023, 13.376], ["Al", 2.117, 6.194, 7.396], ["Ir", 0.0, 6.247, 17.773], ["Al", 0.0, 8.406, 7.396], ["Ir", 2.117, 8.353, 17.773], ["Ir", 2.117, 12.505, 11.91], ["Al", 0.0, 12.577, 13.376], ["Al", 2.117, 2.006, 10.455], ["Ir", 0.0, 2.086, 14.832], ["Al", 0.0, 12.594, 10.455], ["Ir", 2.117, 12.514, 14.832], ["Al", 0.0, 4.085, 7.455], ["Ir", 2.117, 4.179, 17.78], ["Al", 2.117, 10.516, 7.455], ["Ir", 0.0, 10.421, 17.78], ["Ir", 0.0, 2.081, 9.021], ["Al", 2.117, 2.06, 16.327], ["Ir", 2.117, 12.519, 9.021], ["Al", 0.0, 12.54, 16.327], ["Ir", 0.0, 6.26, 5.853], ["Al", 2.117, 6.28, 19.341], ["Ir", 2.117, 8.34, 5.853], ["Al", 0.0, 8.32, 19.341], ["Ir", 2.117, 0.002, 11.964], ["Al", 0.0, -0.237, 13.399], ["Al", 2.117, 1.801, 7.359], ["Ir", 0.0, 2.077, 17.854], ["Ir", 2.117, 4.118, 5.883], ["Al", 0.0, 4.064, 19.392], ["Ir", 0.0, 10.482, 5.883], ["Al", 2.117, 10.536, 19.392], ["Al", 0.0, 12.799, 7.359], ["Al", 0.0, -0.293, 10.56], ["Ir", 2.117, 12.523, 17.854], ["Ir", 2.117, 0.032, 14.841], ["Ir", 0.0, 14.598, 11.964], ["Al", 2.117, 14.837, 13.399], ["Al", 2.117, 14.893, 10.56], ["Ir", 0.0, 14.568, 14.841], ["Ir", 2.117, -0.016, 9.086], ["Al", 0.0, -0.155, 16.362], ["Al", 2.117, 6.167, 4.563], ["Ir", 0.0, 6.241, 20.659], ["Al", 0.0, 8.433, 4.563], ["Ir", 2.117, 8.359, 20.659], ["Ir", 0.0, 14.616, 9.086], ["Ir", 0.0, 2.033, 6.155], ["Al", 2.117, 14.755, 16.362], ["Al", 2.117, 2.077, 19.309], ["Ir", 2.117, 12.567, 6.155], ["Al", 0.0, 12.523, 19.309], ["Al", 0.0, 3.949, 4.637], ["Ir", 2.117, 4.221, 20.633], ["Al", 2.117, 10.651, 4.637], ["Ir", 0.0, 10.379, 20.633], ["Al", 0.0, -0.081, 7.715], ["Ir", 2.117, 0.141, 17.732], ["Al", 2.117, 14.681, 7.714], ["Ir", 0.0, 14.459, 17.732]]}, "run_times": ["r²SCAN relaxation of a bulk crystal, in VASP, 2 runs (2 atoms): 14 to 30 s each on 16 vCPUs (AMD EPYC, Intel Xeon).", "r²SCAN bands of a bulk crystal, in VASP (2 atoms): 259 s on 16 vCPUs (AMD EPYC).", "PBEsol relaxation of a bulk crystal, in VASP, 2 runs (2 atoms): 6 to 9 s each on 16 vCPUs (AMD EPYC, Intel Xeon).", "PBEsol bands of a bulk crystal, in VASP (2 atoms): 107 s on 16 vCPUs (AMD EPYC).", "RPBE relaxation of a bulk crystal, in VASP, 2 runs (2 atoms): 5 to 11 s each on 16 vCPUs (Intel Xeon).", "RPBE bands of a bulk crystal, in VASP (2 atoms): 81 s on 16 vCPUs (AMD EPYC).", "PBEsol relaxation of a wire, in VASP, 2 runs (84 atoms): 9,151 to 13,380 s each on 32 vCPUs (AMD EPYC, Intel Xeon).", "r²SCAN relaxation of a wire, in VASP (84 atoms): 3,416 s on 32 vCPUs (AMD EPYC).", "r²SCAN single point of a wire, in VASP, 2 runs (84 atoms): 4,188 to 11,185 s each on 32 vCPUs (AMD EPYC).", "r²SCAN bands of a wire, in VASP (84 atoms): 14,969 s on 32 vCPUs (AMD EPYC).", "r²SCAN single point of a bulk crystal, in VASP (2 atoms): 93 s on 16 vCPUs (AMD EPYC).", "PBEsol bands of a wire, in VASP (84 atoms): 18,222 s on 32 vCPUs (AMD EPYC).", "PBEsol single point of a bulk crystal, in VASP (2 atoms): 51 s on 16 vCPUs (AMD EPYC).", "RPBE bands of a wire, in VASP (84 atoms): 13,408 s on 32 vCPUs (AMD EPYC).", "RPBE single point of a bulk crystal, in VASP (2 atoms): 39 s on 16 vCPUs (Intel Xeon)."]}